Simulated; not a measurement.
{"formula": "RuSb2", "space_group": "Pnnm", "property": "an insulator's quasiparticle gap, as photoemission measures it", "method": {"name": "G₀W₀, starting from the crystal as relaxed in r²SCAN", "program": "dft", "settings": {"start": "r²SCAN"}, "as_run": ["G₀W₀ from r²SCAN, by the DFT code, on the structure that r²SCAN relaxed in the DFT code, with the screening's full dependence on frequency and without spin–orbit coupling or phonons."], "by_quantity": ["band gap, least direct gap: G₀W₀ from r²SCAN"], "in_general": "One step of many-body perturbation theory corrects a starting functional's band edges for screened exchange and correlation. Excitons, phonons and spin–orbit coupling, which usually lower absorption edges, are left out. Started from r²SCAN it averaged 0.1 eV above 24 simple solids' measured gaps, and started from HSE06 0.3, scattering by 0.2. Those tests extrapolated the basis, where this calculation takes the DFT code's correction for it, and their errors needn't hold where compact d or f levels form a band edge. The DFT code calculates the quasiparticle levels. Our own scripts extrapolate them in k-points, apply the DFT code's correction for the incomplete basis, interpolate the corrections onto the crystal's denser bands, and for heavy atoms may estimate spin–orbit coupling from its effect in r²SCAN."}, "notes": ["G₀W₀ from r²SCAN, by the DFT code, on the structure that r²SCAN relaxed in the DFT code, with the screening's full dependence on frequency and without spin–orbit coupling or phonons."], "caution": "Some of these results are doubtful; see the notes after them.", "values": {"band_gap_by_G₀W₀_from_r²SCAN_in_eV": 0.38, "least_direct_gap_by_G₀W₀_from_r²SCAN_in_eV": 0.83, "excess_of_the_least_direct_gap_over_the_band_gap_by_G₀W₀_from_r²SCAN_in_eV": 0.45}, "structure": {"cell": {"a": 5.979, "b": 6.714, "c": 3.214}, "sites": [["Ru", "2a", 0, 0, 0], ["Sb", "4g", 0.1825, 0.3588, 0]], "relaxed_in": "r²SCAN", "starting_structure": "a measured one from the Crystallography Open Database"}, "notes_on_the_results": {"notes": ["Band gap by G₀W₀: 0.38 eV, indirect, from the zone-boundary point k = (0.5, 0.5, 0.5) to a point near k = (0, 0, 0.28). The least direct gap is 0.83 eV, at a point near k = (0, 0.28, 0.25). Here k is in the reciprocal axes of the conventional cell.", "In r²SCAN, G₀W₀'s two edge states lie 0.15 eV apart. With bare exact exchange in place of r²SCAN's exchange and correlation they would lie 4.2 eV apart, so screening takes back 3.8 eV. The quasiparticles' weights Z are 0.78 at the top and 0.73 at the bottom.", "Convergence: 300 k-points, with the screening and the empty bands cut off at 100 eV, give an unconverged 0.66 eV between the final edge states. Extrapolating the mesh, from 108 and 300 points, changes that by 0.00 eV. The DFT code's own correction for the incomplete basis, taken from two further runs on that finer mesh, one without it and one with it and with the program's own choice of bands and screening cutoff, changes those states' separation by −0.28 eV. An edge lies between the mesh's points, where the correction is interpolated. The numerical error is about ±0.25 eV, mostly from the basis. That error's share from the basis isn't measured for this crystal, but is taken as 40% of the correction, and at least 0.25 eV.", "So narrow a gap in r²SCAN screens too strongly, and one step of GW from it is unreliable. The compact d levels of Ru converge very slowly with the basis in GW, so where they form a band edge, the gap rests on the DFT code's correction for that basis, and may be off by a few tenths of an eV. But its accuracy isn't established for Ru, where the error may be larger. Spin–orbit coupling widens r²SCAN's gap by 0.02 eV, and with its effect on each edge G₀W₀ would give about 0.41 eV."], "on_the_method": {"caveats": ["So narrow a gap in r²SCAN screens too strongly, and one step of GW from it is unreliable. The compact d levels of Ru converge very slowly with the basis in GW, so where they form a band edge, the gap rests on the DFT code's correction for that basis, and may be off by a few tenths of an eV. But its accuracy isn't established for Ru, where the error may be larger.", "An edge lies between the mesh's points, where the correction is interpolated. The numerical error is about ±0.25 eV, mostly from the basis. That error's share from the basis isn't measured for this crystal, but is taken as 40% of the correction, and at least 0.25 eV."], "uncertainty_of_the_calculation": {"band gap": "0.25 eV"}}}, "run_times": {"this_calculation": ["G₀W₀@r²SCAN quasiparticle energies with their ground state, 2 runs (6 atoms, 339 bands, 100 eV screening cutoff): 4.5 min (72 k-points) and 6.2 min (108 k-points) on 16 vCPUs.", "G₀W₀@r²SCAN quasiparticle energies with their ground state (6 atoms, 300 k-points, 339 bands, 100 eV screening cutoff): 40 min on 60 vCPUs (AMD EPYC).", "r²SCAN single point with band energies, 3 runs (6 atoms, 168 k-points): from 4 s (bands at 4 k-points) to 13 s (bands at 67 k-points) on 4 vCPUs, summing to 22 s.", "G₀W₀@r²SCAN quasiparticle energies without the basis correction, with their ground state (6 atoms, 300 k-points, 339 bands, 100 eV screening cutoff): 2.2 min on 16 vCPUs (Intel Xeon).", "G₀W₀@r²SCAN quasiparticle energies with the basis correction, with their ground state (6 atoms, 300 k-points, 231 bands, 100 eV screening cutoff): 2.0 min on 16 vCPUs (Intel Xeon).", "r²SCAN+SOC single point with band energies (6 atoms, 108 k-points, with a search for the band edges over many further k-points): 79 s on 16 vCPUs (AMD EPYC).", "Together these used 44 vCPU-hours."]}}